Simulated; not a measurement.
{"formula": "BaSnF4", "space_group": "Amm2", "property": "Bader charges", "method": {"name": "r²SCAN, with Bader's analysis of the density", "program": "our DFT code", "known_error": "In our tests on over 100 crystals, our DFT code's and VASP's mean charges of an element differed by 0.01 e in the median, and by about 0.3 e at most, in perchlorates, where our DFT code's match a calculation with all the electrons."}, "notes": ["A Bader charge is not an oxidation state: in a salt it's usually smaller, and in an alloy it also counts how the atoms share the space.", "Our own script averages the atoms' charges, and gives any maximum of the density on a bond between two like atoms of a non-metal or metalloid to those atoms.", "The values leave out spin–orbit coupling.", "The remaining notes are on the crystal's structure and ground state.", "The gap of a halide in r²SCAN is typically 25 to 35% too narrow, by our tests."], "caution": "The crystal's structure or ground state is in some doubt; see the notes after the results.", "values": {"mean_charges_e": {"Ba": 1.74, "Sn": 1.6, "F": -0.84}, "mean_basin_volumes_Å3": {"Ba": 24.9, "Sn": 22.3, "F": 16.1}}, "structure": {"cell": {"a": 5.755, "b": 6.34, "c": 6.282}, "sites": [["Ba", "2a", 0, 0, 0], ["Sn", "2b", 0.5, 0, 0.4591], ["F", "8f", 0.2573, 0.2108, 0.2873]], "relaxed_in": "r²SCAN", "starting_structure": "a calculated one from the Alexandria database"}, "ground_state": {"method": "r²SCAN", "program": "our DFT code", "energy_above_hull_meV_per_atom": 79, "magnetic_order": "none"}, "notes_on_the_results": {"notes": ["The basins leave out 3% of the cell, where the density is under 0.001 electrons per bohr³.", "The remaining notes are on the crystal's structure and ground state.", "The crystal lies 79 meV per atom above another structure of this formula, one from the Materials Project in space group P4/nmm."]}, "run_times": {"this_property": ["Our DFT code, r²SCAN single point with Bader charges (6 atoms, 360 k-points): 10 s on 4 vCPUs (AMD EPYC)."]}}